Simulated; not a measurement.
{"property": "capture of carriers at a defect's level", "host": "Hf₀.₅Zr₀.₅O₂ in hafnia's polar orthorhombic form, with Hf and Zr in alternate (001) planes", "formula": "HfZrO4", "space_group": "Pc", "defect": "Sr on a site of Hf next to Y on a site of Zr", "symbol": "Sr_Hf–Y_Zr", "level": "(-2/-3)", "series": ["Capture at the levels of Sr_Hf–Y_Zr in Hf₀.₅Zr₀.₅O₂ in hafnia's polar orthorhombic form, with Hf and Zr in alternate (001) planes", "Capture at the (-2/-3) level of Sr_Hf in Hf₀.₅Zr₀.₅O₂ in hafnia's polar orthorhombic form, with Hf and Zr in alternate (001) planes, alone and with a neighbouring defect", "Capture at the (-2/-3) level of Y_Zr in Hf₀.₅Zr₀.₅O₂ in hafnia's polar orthorhombic form, with Hf and Zr in alternate (001) planes, alone and with a neighbouring defect"], "method": "Every value is calculated by DFT, and not measured, in our plane-wave PAW DFT code. Each is under its method's name: the screened hybrid HSE06; DD-r²SCAN, which is r²SCAN with a share of 1/ε∞ = 0.205 of unscreened exact exchange; the middle-range hybrid HISS; or plain r²SCAN, whose gap is too narrow. The cell has 144 sites, on r²SCAN's lattice, with one mean-value k-point and smooth cutoffs centred on 510 eV (HSE06 and HISS) and 540 eV (DD-r²SCAN and r²SCAN). Each charge's start came from a search of many sites, shapes and spins in r²SCAN and HSE06, on an earlier build. HSE06 relaxed those starts. To find two states that a downhill path joins, one charge's structure is then given the other charge and relaxed. Each method relaxed both states at those spins, and followed each along the line through the minima, with closed shells kept unpolarised. Lower electronic states were searched for at both minima's structures, and not at the other points. The points take a looser SCF tolerance than the default, which moved a test's energy by under 0.2 meV. Where the carrier leaves its orbital on the defect, the difference of the two curves is extended as a straight line. Levels have Kumagai and Oba's correction (Phys. Rev. B 89, 195205), and count from that method's own band edges. The ions beyond the cell are added, as a second vibration that a point charge displaces, to the relaxation energies, Huang–Rhys factors, light, barriers and cross-sections. Cross-sections follow Alkauskas, Yan and Van de Walle (Phys. Rev. B 90, 075202), on each method's anharmonic curves. All take HSE06's electron–phonon coupling with the bands within 26 meV of the edge, uncorrected for the cell's charge, and a point charge's Sommerfeld factor at HSE06's harmonic mean mass. That analysis is by our own code. There is no spin–orbit coupling, dispersion term, vibrational entropy or narrowing of the gap by vibrations.", "lab_check": {"result": "This kind missed most of the marks that were set before it was compared with measurements. Only its levels passed. The figures are HSE06's, mostly for Si, Ge and GaN, and no gate oxide or silicon nitride was checked.", "levels": "Passed in HSE06 and DD-r²SCAN, and missed in the other two. 55 of 57 were found, and missed by 0.13 eV on average (10% of the gap), and by up to 0.67. DD-r²SCAN's missed by 0.13, HISS's by 0.18 and r²SCAN's by 0.28. Differences within a host missed by 0.14 eV, which is 90% of their mean size, though those over 0.2 eV had the right sign in 93% of pairs. The only three in oxides (Ga₂O₃ and ZnO) were all about 0.4 eV too shallow (34 to 71% of their depth). HSE06's gaps of GaN and AlN are 8% too narrow, and the other hybrids' 5 to 16% too wide. Oxides' gaps may be further off.", "relaxation_energies": "Missed. 20 were too large by 0.17 eV on average (53% of the measured mean), as an offset and not a factor, and the other hybrids' were larger still. In GaN about 0.07 eV of that comes from how the measured ones are defined. Changes within a host were good to 28%, and those over 0.1 eV had the right sign in 96% of pairs. Ten phonon energies were 37% too low, largely as they leave out the ions beyond the cell.", "light": "Missed. All 16 energies were too low, by 0.45 eV on average (17%; DD-r²SCAN's missed by 12% and HISS's by 11%) and by up to 1.3 in ZnO, though changes over 0.2 eV within a host all had the right sign. Ten widths in GaN were within 11% on average, but their order was unreliable.", "cross_sections": "Missed badly. 30 of 44 got a value. The 16 that release under three times their relaxation energy were off by a median factor of 10, and by up to 10⁵. The other 14 were off by a median factor of about 6,000, and by up to 10¹⁰ or more, nearly all too low, as were all 7 at attractive centres.", "barriers": "Missed. The cross-sections' own had a value for only 11, which missed by 0.02 eV on average, or as much as their size. Of the 16 classical barriers on the curves, 8 were under 0.1 eV, and the rest were 0.12 to 2.3 eV. So a high barrier or a small cross-section here doesn't show that the real capture is slow."}, "known_error": "A random sample, of 69 levels of 25 defects, was repeated in HSE06 in a cell about twice as large, at one k-point. In gaps over 2 eV the levels moved by 0.3% of the gap on average, the relaxation energies by 1.5% of their mean and the barriers by 5% of theirs. In narrower gaps those were 1.3%, 7% and 27%, the last mostly in a few cases. Cross-sections typically moved under twofold, but at worst by over 10⁵ (in Ge). By the later, fuller set of those repeats, about one in nine distances between the minima, and one in seven Huang–Rhys factors, moved by 10% or more. Searching 26 crossings in all coordinates changed their barriers by about 20% of their mean, and lowered 5 by over 0.1 eV. In a small cell, VASP's HSE06 repeated 172 sums of the two relaxation energies to 0.3% of their mean in the wider gaps, and to 0.5% in the narrower. In one more it ended in another electronic state, and was 55% higher. A barrier that rests on an extended curve is rough. Searching 61 defects again, with three times the random moves, found a lower state at 7 of their 183 stable charges (4%).", "definitions": "Q is the mass-weighted distance along the straight line from the higher charge's minimum (x = 0) to the lower's (x = 1). A charge's relaxation energy is its energy at the other's structure above its own minimum. Its phonon energy is from the cell's curvature along Q about that minimum, and its Huang–Rhys factor counts the phonons in its relaxation. A barrier on the curves is the least classical energy at which the two states meet, with the carrier at its band's edge. Tunnelling or a crossing off the line can make a real activation energy far lower, and a repulsive centre's field adds to it. Marcus's is (released − λ)²/4λ, for the mean relaxation energy λ, where the two are within twofold. A capture is inverted if it releases more than the final charge's relaxation energy. Light's energies are vertical ones, between the level and that band's edge. They're given where they lie in the gap and both charges keep the carrier on the defect, and don't show that it glows. A width is at half height, for a Gaussian. It takes one vibration along the line for all those in the cell, and so is narrower than they would give wherever soft and stiff ones both take part. A cross-section is for direct capture by many phonons alone, into one final structure, and is the coefficient over √(3kT/m), with the density-of-states mass. It leaves out capture through excited or hydrogen-like states, other vibrations, Auger capture and light, so a real one can be far larger. The carrier is taken to be in its band, though many oxides trap holes by themselves. A host's atom between the sites, with an empty site beside it, has sometimes just swung aside by about 1 Å, with its bonds whole. A small v is a vacancy.", "notes_with_values_in_HSE06_unless_they_name_another_method": ["In this host HSE06 traps a hole with no defect, about 0.35 eV from its band's edge. So a defect binds one only by as much as its level is deeper than that.", "Some of these results are doubtful; see the notes after them."], "band_gap_eV": {"HSE06": 5.62, "DD-r²SCAN": 6.33, "HISS": 6.49, "r²SCAN": 4.47}, "level_above_valence_band_eV": {"HSE06": 1.13, "DD-r²SCAN": 1.51, "HISS": 1.6, "r²SCAN": 0.45}, "distance_between_the_minima_u½Å": {"HSE06": 3.32, "DD-r²SCAN": 3.32, "HISS": 3.35, "r²SCAN": 3.05}, "longest_move_of_an_atom_Å": {"HSE06": 0.3, "DD-r²SCAN": 0.32, "HISS": 0.32, "r²SCAN": 0.28}, "part_of_each_relaxation_energy_from_ions_beyond_the_cell_eV": 0.29, "states": [{"charge": -2, "net_spin_μB": 1, "structure_in_HSE06": "One Y lies on a 7-fold site of Zr, with 7 O at 2.17 to 2.33 Å. One Sr lies on a 7-fold site of Hf, with 8 O at 2.30 to 3.01 Å. Those two atoms are 3.81 Å apart.", "relaxation_is_a_rough_one_from_an_extended_curve_in": "HSE06, DD-r²SCAN and r²SCAN", "relaxation_energy_eV": {"HSE06": 1.23, "DD-r²SCAN": 1.33, "HISS": 1.43, "r²SCAN": 0.9}, "phonon_energy_meV": {"HSE06": 30, "DD-r²SCAN": 31, "HISS": 32, "r²SCAN": 26}, "Huang_Rhys_factor": {"HSE06": 34.0, "DD-r²SCAN": 37.0, "HISS": 39.0, "r²SCAN": 27.0}}, {"charge": -3, "net_spin_μB": 0, "structure_in_HSE06": "One Y lies on a 7-fold site of Zr, with 7 O at 2.18 to 2.33 Å. One Sr lies on a 7-fold site of Hf, with 8 O at 2.26 to 3.01 Å. Those two atoms are 3.80 Å apart.", "relaxation_energy_eV": {"HSE06": 1.67, "DD-r²SCAN": 1.7, "HISS": 1.79, "r²SCAN": 1.38}, "phonon_energy_meV": {"HSE06": 31, "DD-r²SCAN": 32, "HISS": 33, "r²SCAN": 31}, "Huang_Rhys_factor": {"HSE06": 48.0, "DD-r²SCAN": 48.0, "HISS": 50.0, "r²SCAN": 39.0}}], "electron_capture": {"reaction": "Sr_Hf–Y_Zr(-2) + e⁻ → Sr_Hf–Y_Zr(-3)", "centre": "repulsive", "energy_released_eV": {"HSE06": 4.49, "DD-r²SCAN": 4.82, "HISS": 4.89, "r²SCAN": 4.01}, "barrier_rests_on_an_extended_curve_in": "r²SCAN", "Marcus's_barrier_eV": {"HSE06": 1.59, "DD-r²SCAN": 1.8, "HISS": 1.67, "r²SCAN": 1.81}, "emitted_light_eV": {"HSE06": 2.82, "DD-r²SCAN": 3.12, "HISS": 3.1, "r²SCAN": 2.63}, "its_width_at_0_K_eV": {"HSE06": 0.64, "DD-r²SCAN": 0.64, "HISS": 0.66, "r²SCAN": 0.61}, "absorbed_light_that_frees_the_carrier_eV": {"HISS": 6.32}, "direct_multiphonon_cross_section_at_300_K_cm²": {"HSE06": "under 1e-24", "DD-r²SCAN": "under 1e-24", "HISS": "under 1e-24", "r²SCAN": "under 1e-24"}, "in_HSE06": {"coupling_eV_per_u½Å": 0.021, "coupling_taken_at": "Sr_Hf–Y_Zr(-2)", "Sommerfeld_factor_at_300_K": 0.0004}}, "hole_capture": {"reaction": "Sr_Hf–Y_Zr(-3) + h⁺ → Sr_Hf–Y_Zr(-2)", "centre": "attractive", "energy_released_eV": {"HSE06": 1.13, "DD-r²SCAN": 1.51, "HISS": 1.6, "r²SCAN": 0.45}, "barrier_rests_on_an_extended_curve_in": "HSE06, DD-r²SCAN, HISS and r²SCAN", "barrier_on_the_curves_eV": {"HSE06": 0.0, "DD-r²SCAN": 0.01, "HISS": 0.0, "r²SCAN": 0.06}, "Marcus's_barrier_eV": {"HSE06": 0.02, "DD-r²SCAN": 0.0, "HISS": 0.0, "r²SCAN": 0.1}, "emitted_light_eV": {"HISS": 0.17}, "absorbed_light_that_frees_the_carrier_eV": {"HSE06": 2.8, "DD-r²SCAN": 3.21, "HISS": 3.39, "r²SCAN": 1.83}, "doubts_on_the_cross_section": "A value over 1.7e-14 cm² passes what s-wave scattering allows at 300 K, so it only shows that the capture is very fast.", "direct_multiphonon_cross_section_at_300_K_cm²": {"HSE06": 4.2e-13, "DD-r²SCAN": 3.9e-13, "HISS": 4.1e-13, "r²SCAN": 4.6e-14}, "its_range_among_the_hybrids_in_decades": 0.0, "in_HSE06": {"coupling_eV_per_u½Å": 0.022, "coupling_taken_at": "Sr_Hf–Y_Zr(-2)", "Sommerfeld_factor_at_300_K": 27.0, "coefficient_at_300_K_cm³_per_s": 3.1e-06, "cross_section_cm²": {"150 K": 9.8e-13, "450 K": 2.5e-13}, "its_activation_energy_near_300_K_eV": -0.03}}, "agreement_between_methods": {"the_level_lies": {"in the gap's lower half": "HSE06, DD-r²SCAN, HISS and r²SCAN"}, "the_lower_barrier_on_the_curves_is": {"the hole's": "HSE06, DD-r²SCAN, HISS and r²SCAN"}, "the_electron's_capture_is": {"inverted": "HSE06, DD-r²SCAN, HISS and r²SCAN"}, "the_hole's_capture_is": {"not inverted": "HSE06 and r²SCAN", "inverted": "DD-r²SCAN and HISS"}, "range_of_λ_among_the_hybrids_as_percent_of_its_mean": 10}, "atoms_in_HSE06": {"orbital_that_takes_the_carrier": "By Löwdin's projections at x = 0.5 and one k-point, which can make like atoms differ, it has 50% on O8 (mostly p) and 27% on O15 (mostly p), and 7% on the half of the atoms that is furthest from the defect.", "bonds_and_near_distances_that_change_most_Å_from_-2_to_-3": ["O8–O15 2.08 → 2.44", "Zr1–O17 2.169 → 2.295", "Zr1–O8 2.084 → 1.963", "Zr2–O15 2.184 → 2.068", "Hf1–O14 2.061 → 2.150", "O8–Sr1 2.341 → 2.264", "O8–Hf1 2.088 → 2.018"], "columns": "atom | place at x = 0, in Å from the defect's middle | move to x = 1, in Å | moments at x = 0 and 1, in μB | Bader charges likewise", "nearest_atoms": ["Y1 | -1.42 -0.06 1.27 | 0.01 0.02 -0.01 | 0.00 0.00 | 2.26 2.26", "Sr1 | 1.42 0.06 -1.27 | 0.02 -0.04 0.02 | 0.04 0.00 | 1.60 1.59", "O1 | -0.49 1.70 0.39 | 0.02 0.01 -0.03 | 0.00 0.00 | -1.40 -1.40", "O2 | 0.01 -1.11 2.61 | 0.00 0.00 0.01 | 0.00 0.00 | -1.40 -1.40", "O4 | -3.25 1.02 0.42 | -0.02 -0.03 0.04 | 0.00 0.00 | -1.38 -1.38", "O5 | -2.05 0.98 3.20 | 0.00 0.01 0.00 | 0.00 0.00 | -1.39 -1.39", "O6 | -2.61 -1.50 -0.07 | 0.00 0.00 0.01 | 0.00 0.00 | -1.41 -1.41", "O7 | -2.73 -1.46 2.58 | 0.01 0.02 0.00 | 0.00 0.00 | -1.40 -1.40", "O8 | 0.58 2.08 -2.10 | -0.09 -0.26 -0.13 | 0.56 0.00 | -1.00 -1.35", "O9 | 3.38 1.06 -2.17 | 0.01 -0.01 0.00 | 0.00 0.00 | -1.36 -1.36", "O10 | 2.11 0.99 0.85 | 0.01 -0.01 0.01 | 0.00 0.00 | -1.35 -1.35", "O11 | -0.19 -1.17 -2.65 | -0.01 -0.03 0.01 | 0.00 0.00 | -1.38 -1.38", "O12 | 2.70 -1.55 -2.64 | 0.00 -0.02 -0.01 | 0.00 0.00 | -1.39 -1.39", "O13 | -1.96 0.95 -2.03 | -0.07 0.02 0.00 | 0.00 0.00 | -1.39 -1.39", "Hf1 | -1.23 2.68 -1.24 | 0.13 0.02 -0.10 | 0.00 0.00 | 2.76 2.76", "Zr1 | 1.24 2.68 -3.98 | -0.08 -0.03 0.10 | 0.00 0.00 | 2.71 2.71", "O14 | -2.53 3.69 0.00 | 0.02 -0.02 -0.03 | 0.00 0.00 | -1.39 -1.40", "O15 | -0.07 4.01 -2.55 | -0.02 0.16 -0.04 | 0.33 0.00 | -1.18 -1.39", "O16 | 5.97 1.66 -2.00 | 0.00 0.00 0.01 | 0.00 0.00 | -1.38 -1.38", "O17 | 2.79 3.63 -5.16 | 0.00 0.01 0.01 | 0.00 0.00 | -1.39 -1.40", "Zr2 | -1.49 5.03 -3.85 | 0.02 0.00 0.00 | 0.02 0.00 | 2.73 2.72"]}, "curves_in_HSE06": {"columns": "x | Q in u½Å | the cell's energy in eV above its own minimum, of Sr_Hf–Y_Zr(-2) | of Sr_Hf–Y_Zr(-3). Brackets mark a point that the curve leaves out, as one charge's electrons are changing their state there or before it, and a dash one that wasn't obtained.", "points": ["-1.35 | -4.47 | 2.597 | (7.707)", "-1.00 | -3.33 | 1.408 | 5.762", "-0.67 | -2.23 | 0.614 | 4.010", "-0.35 | -1.16 | 0.160 | 2.578", "0.00 | 0.00 | 0.000 | 1.386", "0.25 | 0.83 | 0.073 | 0.767", "0.50 | 1.66 | 0.273 | 0.336", "0.75 | 2.49 | 0.557 | 0.083", "1.00 | 3.32 | (0.783) | 0.000", "1.69 | 5.60 | – | 0.595", "2.06 | 6.83 | – | 1.397", "2.45 | 8.13 | – | 2.598"]}, "host_crystal": {"primitive_cell_Å": ["0.0000 5.0511 0.0000", "-0.0077 0.0000 5.0781", "5.2654 0.0000 -0.0080"], "supercell_matrix": [[-2, 1, -1], [1, -2, -1], [-1, -2, 1]], "nearest_image_Å": 12.5, "means_over_directions_in_r²SCAN": {"optical_permittivity": 4.88, "static_permittivity": 23.6, "mean_longitudinal_optical_phonon_meV": 83}, "masses_of_one_band_and_valley_in_HSE06": {"electron": {"density_of_states": 1.8, "harmonic_mean": 1.8}, "hole": {"density_of_states": 2.5, "harmonic_mean": 1.7}}}, "notes_on_the_results": {"notes_with_values_in_HSE06_unless_they_name_another_method": ["Sr_Hf–Y_Zr(-2) is never the lowest charge (a negative U), by at least 0.23 eV: -1 and -3 are equal at 1.38 eV from the valence band's edge.", "In the search for starts this pair at -2 and -3 lay above its separated parts at every Fermi level, so there it isn't bound, and would last only while they can't move.", "When the lowest Sr_Hf–Y_Zr(-2) was given an electron, it relaxed to a state 0.28 eV above the lowest Sr_Hf–Y_Zr(-3).", "In HISS the carrier changes its orbital on the defect between the minima. The curves keep to one orbital, so barriers beyond that change are less sure."]}, "run_times": ["HSE06 relaxation and search for lower electronic states in our DFT code, 4 runs (144 atoms): 31 to 53 s each on one H100.", "HSE06 in our DFT code: both charges' relaxations, the points of both curves, and the searches for lower electronic states (144 atoms): 222 s on one H100.", "HSE06 relaxation of the perfect supercell, and band edges in the primitive cell, in our DFT code (144 atoms): 24 s on one H200.", "HSE06 electron–phonon couplings with the band edges in our DFT code (144 atoms): 149 s on one H100.", "DD-r²SCAN in our DFT code: both charges' relaxations, the points of both curves, and the searches for lower electronic states (144 atoms): 266 s on one H100.", "DD-r²SCAN relaxation of the perfect supercell, and band edges in the primitive cell, in our DFT code (144 atoms): 24 s on one H200.", "HISS in our DFT code: both charges' relaxations, the points of both curves, and the searches for lower electronic states (144 atoms): 377 s on one H100.", "HISS relaxation of the perfect supercell, and band edges in the primitive cell, in our DFT code (144 atoms): 34 s on one H200.", "r²SCAN in our DFT code: both charges' relaxations, the points of both curves, and the searches for lower electronic states (144 atoms): 1,136 s on 32 vCPUs (AMD EPYC 9755).", "r²SCAN relaxation of the perfect supercell, and band edges in the primitive cell, in our DFT code (144 atoms): 17 s on 32 vCPUs (AMD EPYC)."]}